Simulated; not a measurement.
{"formula": "Sc2Rh5AuB2", "space_group": "P4/mbm", "property": "orbital make-up of the electronic states", "method": {"name": "r²SCAN, with Löwdin's projections of the states", "program": "our DFT code", "known_error": "In our tests on 61 crystals, our DFT code and VASP agreed within 0.05 eV on a centre and 1 point on a share nine times in ten, but another choice of orbitals often changes a share by 10 to 60% of itself, and typically moves a centre by 0.1 eV, or by 0.3 for an early metal's d and 0.7 for a metal's p."}, "notes": ["Our DFT code projects the states on free atoms' orbitals, made orthogonal by Löwdin's method, and our own script averages over energy, so counts and shares are approximate.", "A shell's centre is the mean energy of the middle 80% of its filled states, over all its element's atoms, and its marks are the means around their 10% and 90% points. Its count includes its share of the bonds, so a formally empty shell has one too.", "Energies are from the Fermi level, and states are counted down to −12 eV, or −17 for Sc 3d and B 2p. A shell may have gaps between its marks, so its centre is a mean and needn't be a level. Weight in a distant band can pull a mark far out, and the centre too.", "Densities of states are of both spins, and are converged to about 5%, except beside narrow peaks and in dips. Those at the Fermi level are averaged over about 0.1 eV, so beside a steep edge they take in its tail.", "The rest of the states lies in shells that aren't named, such as most elements' outer s, or in no orbital, as between the atoms. Most metals' empty p shells aren't projected on, so their neighbours' counts and shares take in part of that weight.", "The d shell of Sc is wide enough to take in part of the neighbours' states, so its weight in the filled states and at the Fermi level can be too high.", "These states are calculated without spin–orbit coupling, which would split Au 5d."], "structure": {"cell": {"a": 9.365, "c": 3.125}, "sites": [["Sc", "4g", 0.1756, 0.6756, 0], ["Rh", "2c", 0, 0.5, 0.5], ["Rh", "8j", 0.0721, 0.2246, 0.5], ["Au", "2a", 0, 0, 0], ["B", "4g", 0.3757, 0.8757, 0]], "relaxed_in": "r²SCAN", "starting_structure": "a calculated one from the Alexandria database"}, "values": {"filled_shells": {"Sc 3d": {"electrons_per_atom": 1.7, "centre_eV": -2.75, "lower_mark_eV": -5.6, "upper_mark_eV": -0.6}, "Rh 4d": {"electrons_per_atom": 8.3, "centre_eV": -2.91, "lower_mark_eV": -5.5, "upper_mark_eV": -1.0}, "Au 5d": {"electrons_per_atom": 9.6, "centre_eV": -4.51, "lower_mark_eV": -5.8, "upper_mark_eV": -1.6}, "B 2p": {"electrons_per_atom": 2.5, "centre_eV": -4.31, "lower_mark_eV": -6.2, "upper_mark_eV": -1.2}}, "states_at_the_fermi_level_per_eV_per_atom": 0.46, "mean_states_per_eV_per_atom_in_ranges_from_the_fermi_level": {"−1.5 to 0 eV": 0.78, "−0.3 to 0 eV": 0.54, "0 to 0.3 eV": 0.46, "0 to 1.5 eV": 0.43}, "shares_at_the_fermi_level_percent": {"Rh 4d": 57, "Sc 3d": 14, "B 2p": 10, "Au 5d": 4, "the rest": 15}, "states_at_the_fermi_level_per_eV_per_atom_of_its_element": {"Sc 3d": 0.32, "Rh 4d": 0.53, "Au 5d": 0.19, "B 2p": 0.22}}, "ground_state": {"method": "r²SCAN", "program": "our DFT code", "energy_above_hull_meV_per_atom": 24, "magnetic_order": "none"}, "notes_on_the_results": {"notes": ["Within 1.5 eV of the Fermi level the density of states, per eV and atom and averaged over about 0.1 eV, is highest (1.57) at −1.40 eV. Within 1.5 eV of the Fermi level it is lowest (0.20) at +0.80 eV."]}, "run_times": {"this_property": ["Our DFT code, r²SCAN single point with density of states (20 atoms, 176 k-points, 1,029-point k-mesh for the density of states): 64 s on 16 vCPUs (Intel Xeon)."]}}